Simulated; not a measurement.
{"formula": "ZnCr2S4", "space_group": "Fd-3m", "property": "the elastic constants, and the bulk, shear and Young's moduli", "method": {"name": "small strains, starting from the crystal as relaxed in r²SCAN", "program": "our DFT code", "run_in": "r²SCAN", "as_run": ["Our DFT code strained the relaxed crystal, in r²SCAN."], "in_general": "The cell is strained slightly along each independent direction, its atoms are relaxed, and the elastic constants are read from the stresses, in the ground state's own method and magnetic order. The moduli are Hill's means for a dense polycrystal at 0 K. They say how a perfect crystal gives at first, and nothing of when it yields or breaks. Our DFT code, VASP or ABINIT gives the forces and stresses, and our own scripts fit the constants to them. Outside our DFT code they also relax the atoms, and they correct VASP's stress for its cutoff."}, "notes": ["Our DFT code strained the relaxed crystal, in r²SCAN."], "values": {"bulk_modulus_in_GPa": 96, "shear_modulus_in_GPa": 47, "Young's_modulus_in_GPa": 121}, "structure": {"origin_choice": 2, "cell": {"a": 10.004}, "sites": [["Zn", "8a", 0.125, 0.125, 0.125], ["Cr", "16d", 0.5, 0.5, 0.5], ["S", "32e", 0.2596, 0.2596, 0.2596]], "relaxed_in": "r²SCAN", "starting_structure": "a measured one from the Crystallography Open Database"}, "notes_on_the_results": {"notes": ["Elastic constants in GPa (atoms relaxed under strains of about 1%): C₁₁ = 145, C₁₂ = 72.0, C₄₄ = 55.9.", "A polycrystal, by Hill's mean: bulk modulus 96.2 GPa, shear modulus 47.1 GPa, Young's modulus 121 GPa, Poisson's ratio 0.29."]}, "run_times": {"this_calculation": ["Our DFT code, r²SCAN relaxation in a fixed cell for the elastic constants, 3 runs (14 atoms, 6×6×6 k-mesh, spin-polarised): from 12 s (2 steps) to 36 s (3 steps) on 16 vCPUs, summing to 62 s."]}}